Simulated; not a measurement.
{"formula": "NbSeS", "space_group": "R3m", "property": "magnetic ground state among collinear orders", "method": {"name": "r²SCAN+rVV10", "program": "dft", "known_error": "On insulators without a U in our tests, it told rightly whether a magnet has a net moment or is an antiferromagnet in 124 of 135, missed measured ordered moments by 0.4 μB on average, and gave an order to 9 of 22 that really have none. Its competing phases and elements may have used one too. Put on one zero, their energies agreed within 0.13 meV per atom in nine of ten, but about one magnetic run in fifty ended in another state."}, "notes": ["The moments are spins alone, and a site's is that within a sphere whose radius is about 0.4 of its atom's shortest bond."], "caution": "Some of these results are doubtful; see the notes after them.", "values": {"magnetic_order": "antiferromagnetic", "kind_of_order_is_decided_in_this_method": true, "net_moment_μB_per_formula_unit": 0.0, "site_moments_μB": {"Nb": [0.44, -0.44, 0.12, -0.12]}, "list_of_orders": [{"order": "the ground state's order (spins opposed in all of the Nb–Nb pairs at 5.90 Å and none at 6.57 Å)", "energy_meV_per_magnetic_atom": -1.6}, {"order": "parallel spins (0.5 μB on Nb)", "energy_meV_per_magnetic_atom": 0}, {"order": "spins opposed in none of the Nb–Nb pairs at 5.90 Å and half at 6.57 Å (0.5 μB on Nb)", "energy_meV_per_magnetic_atom": 1.6}, {"order": "spins opposed in none of the Nb–Nb pairs at 5.90 Å and all at 6.57 Å (0.4 μB on Nb)", "energy_meV_per_magnetic_atom": 3.9}]}, "structure": {"cell": {"a": 3.404, "c": 18.809}, "sites": [["Nb", "3a", 0, 0, 0], ["Se", "3a", 0, 0, 0.4247], ["S", "3a", 0, 0, 0.2534]], "relaxed_in": "r²SCAN+rVV10", "starting_structure": "a calculated one from the Open Quantum Materials Database"}, "ground_state": {"method": "r²SCAN+rVV10", "program": "dft", "energy_above_hull_meV_per_atom": 9}, "notes_on_the_results": {"notes": ["By their coarse meshes of k-points, the list's energies can be several meV off.", "Spins are parallel out to 3.40 Å, and opposed in all of the Nb–Nb pairs at 5.90 Å and in none at 6.57 Å. The spins form alternating (101) layers, 5.8 Å apart.", "This is the lowest state found from ten collinear starts. The list's distances and energies, per magnetic atom, are from rougher runs with fewer k-points, on the structure relaxed from parallel spins. With the two compared states relaxed and with the full k-points, this state lies 4.1 meV per magnetic atom below parallel spins. The list leaves out the state without moments, which lies at +93. The atoms that count as magnetic here are half of the Nb.", "In its magnetic order, a distortion shifts atoms by up to 0.01 Å, which is averaged out in the structure that is given.", "Calculated moments can open a gap as narrow as this crystal's in one that is really a metal, as r²SCAN's do in TaSe₂, though a real gap may also be wider."]}}